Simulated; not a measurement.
{"formula": "Mn2AuS4", "space_group": "Fd-3m", "property": "Mössbauer parameters", "of": {"nucleus": "197Au"}, "method": {"name": "r²SCAN", "program": "dft", "known_error": "In our tests on ten salts, and no alloy, its splittings missed the measured ones by 0.4 mm/s on average, and by as much where they were small."}, "notes": ["The parameters are for atoms at rest. They are calculated with harder PAW data than usual. Velocities are for the γ ray of 77.3 keV.", "The hyperfine field rests on the calculated magnetic order, leaves out its orbital and dipolar parts, which can be as large, and isn't given as a value. It has hardly been tested at this nucleus, and may be several times off.", "The values leave out spin–orbit coupling.", "The remaining notes are on the crystal's structure and ground state.", "Without a U, r²SCAN can turn an insulating sulfide or selenide with moments into a metal, as r²SCAN did GaV₄S₈ in our tests, though most such metals had no gap in HSE06 either.", "r²SCAN can give a metal moments that are too large, or that the real one lacks, and can choose the wrong order."], "structure": {"origin_choice": 2, "cell": {"a": 10.167}, "sites": [["Mn", "16c", 0, 0, 0], ["Au", "8b", 0.375, 0.375, 0.375], ["S", "32e", 0.2375, 0.2375, 0.2375]], "relaxed_in": "r²SCAN", "starting_structure": "a calculated one from the Alexandria database"}, "values": {"sites": {"Au": {"isomer_shift_mm_per_s": null, "quadrupole_splitting_mm_per_s": 0, "contact_hyperfine_field_T": null}}}, "ground_state": {"method": "r²SCAN", "program": "dft", "energy_above_hull_meV_per_atom": 47, "magnetic_order": "ferromagnetic"}, "notes_on_the_results": {"notes": ["At Au the isomer shift comes out as −0.99 mm/s.", "At Au the calculation gives a contact hyperfine field of +139.4 T, counted as positive along the crystal's net spin moment.", "By Löwdin's projections, Au's d orbitals hold 9.62 electrons. These counts move charge from anions to cations, so they compare only between sites with like neighbours, and to about 0.03 electron.", "The isomer shift is against a source in Pt, from the density at the nucleus by a straight line that is fitted to the measured shifts of 12 sites. It misses those by nearly a fifth of their range, so the shift isn't given as a value."]}, "run_times": {"this_property": ["r²SCAN single point with electric field gradients (14 atoms, 9×9×9 k-mesh, spin-polarised, 800 eV cutoff): 49 s on 16 vCPUs (AMD EPYC).", "r²SCAN single point with electric field gradients (14 atoms, 7×7×7 k-mesh, spin-polarised, 800 eV cutoff): 91 s on 4 vCPUs (AMD EPYC).", "r²SCAN single point (14 atoms, 7×7×7 k-mesh, spin-polarised): 50 s on 4 vCPUs (AMD EPYC).", "Together these used 22 vCPU-minutes."]}}